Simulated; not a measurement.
{"formula": "Zr2Zn2Ga", "space_group": "P4/mbm", "property": "Bader charges", "method": {"name": "r²SCAN, with Bader's analysis of the density", "program": "our DFT code", "known_error": "In our tests on over 100 crystals, our DFT code's and VASP's mean charges of an element differed by 0.01 e in the median, and by about 0.3 e at most, in perchlorates, where our DFT code's match a calculation with all the electrons."}, "notes": ["A Bader charge is not an oxidation state: in a salt it's usually smaller, and in an alloy it also counts how the atoms share the space.", "Our own script averages the atoms' charges, and gives any maximum of the density on a bond between two like atoms of a non-metal or metalloid to those atoms.", "Electrons between the atoms, as in an electride, count as an atom's unless the density has a maximum there."], "values": {"mean_charges_e": {"Zr": 1.32, "Zn": -0.97, "Ga": -0.7}, "mean_basin_volumes_Å3": {"Zr": 16.3, "Zn": 17.9, "Ga": 20.9}}, "structure": {"cell": {"a": 6.539, "c": 4.18}, "sites": [["Zr", "4g", 0.1691, 0.6691, 0], ["Zn", "4h", 0.3688, 0.8688, 0.5], ["Ga", "2b", 0, 0, 0.5]], "relaxed_in": "r²SCAN", "starting_structure": "a calculated one from the Alexandria database"}, "ground_state": {"method": "r²SCAN", "program": "our DFT code", "energy_above_hull_meV_per_atom": 101, "magnetic_order": "none"}, "run_times": {"this_property": ["Our DFT code, r²SCAN single point with Bader charges (10 atoms, 504 k-points): 47 s on 4 vCPUs (Intel Xeon)."]}}